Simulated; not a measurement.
{"formula": "NaLiTl2I4", "space_group": "P2/m", "property": "band gap", "method": {"name": "HSE06, without phonons or spin–orbit coupling, but for the values that name the coupling", "program": "dft", "known_error": "In our tests on ten halides of Tl or Pb, HSE06 without spin–orbit coupling missed the measured gap by 0.3 eV on average, either way."}, "notes": ["The change that spin–orbit coupling makes to the gap is from HSE06 made self-consistent with it.", "In our tests on five halides of Tl or Pb, HSE06's gap with the coupling was 0.4 to 1.0 eV narrower than the measured one.", "Coordinates of k are in the reciprocal axes of the conventional cell."], "structure": {"cell": {"a": 7.889, "b": 4.548, "c": 8.352, "beta": 108.23}, "sites": [["Na", "1a", 0, 0, 0], ["Li", "1e", 0.5, 0.5, 0], ["Tl", "1f", 0, 0.5, 0.5], ["Tl", "1g", 0.5, 0, 0.5], ["I", "2m", 0.2699, 0, 0.7874], ["I", "2n", 0.2474, 0.5, 0.2164]], "relaxed_in": "r²SCAN+rVV10", "starting_structure": "a calculated one from the Alexandria database"}, "values": {"band_gap_eV": 2.79, "gap_type": "indirect", "valence_top_at": "zone-boundary point k = (0, 0, 0.5)", "conduction_bottom_at": "zone-boundary point k = (0.5, 0.5, −0.5)", "least_direct_gap_eV": 3.42, "least_direct_gap_at": "zone-boundary point k = (0, 0, 0.5)", "band_gap_with_spin_orbit_eV": 2.5, "least_direct_gap_with_spin_orbit_eV": 3.06}, "ground_state": {"method": "r²SCAN+rVV10", "program": "dft", "energy_above_hull_meV_per_atom": 29, "band_gap_eV": 2.42, "band_gap_with_spin_orbit_eV": 2.14, "magnetic_order": "none"}, "run_times": {"this_property": ["HSE06 single point with band energies, 2 runs (8 atoms): 12 s (18 k-points, bands at 2 k-points) and 20 s (45 k-points, bands at 5 k-points) on 16 vCPUs (Intel Xeon).", "HSE06+SOC single point with band energies (8 atoms, 18 k-points, bands at 2 k-points): 33 s on 16 vCPUs (AMD EPYC).", "Together these used 17 vCPU-minutes."]}}